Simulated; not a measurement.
{"formula": "MnScGaS4", "space_group": "Pnma", "property": "lattice thermal conductivity", "of": {"temperature_K": 300}, "method": {"name": "the phonons' Boltzmann equation with three-phonon, four-phonon and isotope scattering but none by spins, and wave-like tunnelling between branches, on forces from r²SCAN", "program": "The DFT code, phono3py 4.13 and FourPhonon 1.3, with our own scripts for the force constants", "known_error": "In our test of r²SCAN near 300 K on 44 crystals that are bonded in three dimensions, it lay typically 13% above single crystals' measured values and 50% above polycrystals', and one in ten was off by a factor of 2. None of those was a metal or a magnet, or held hydrogen."}, "notes": ["The crystal is taken as perfectly ordered, and any mixing of its elements on one kind of site, as in a solid solution, would usually lower the conductivity, and greatly if their masses differ widely.", "The conductivity is a mean over directions, for the perfect lattice as it is at 0 K, whether or not that survives to this temperature.", "The force constants were fitted to the forces in 50 randomly displaced supercells, with Born charges found by perturbation theory with PBEsol+U, on the crystal as relaxed in that, with a U of 3.9 eV on Mn.", "The forces are those of the antiferromagnetic state that was calculated, at 0 K. Heat that the spins carry is left out, and so is their scattering of phonons. That scattering would lower the lattice's part, above all where the spins are disordered. In our test at 300 K, MnF₂, MnO and MnTe, and NiO and Fe₂O₃ with a U, came out at 0.7 to 1.4 times their measured conductivities, but Cr₂O₃ at 3.4 times.", "The strongest bonds set the cubic forces' share, which says little of a loosely held atom.", "The carriers' medians are weighted by the heat that each mode carries, and that of the free path needn't be the product of the other two. These medians follow whichever modes still carry the heat, so more scattering can raise them.", "Branches are counted from the lowest at each wavevector.", "The phonons' mesh has 189 wavevectors, and a listed mode's share of the heat is that of all its equivalent wavevectors together. The modes nearest Γ also stand for the longer waves that the mesh misses, so their shares, and those of the lowest frequencies, depend on the mesh.", "Tunnelling between branches is in the conductivity, and is left out of the shares of the heat and of the medians.", "An element's sites are numbered in the order in which the structure lists them.", "The heat capacity and the diffusivity too are the vibrations' alone.", "Wavevectors q are in the reciprocal axes of the conventional cell.", "The remaining notes are on the crystal's structure and ground state.", "r²SCAN can choose the wrong magnetic order, or give one to a crystal that really has none."], "caution": "The crystal's structure or ground state is in some doubt; see the notes after the results.", "structure": {"cell": {"a": 12.832, "b": 7.389, "c": 6.089}, "sites": [["Mn", "4a", 0, 0, 0], ["Sc", "4c", 0.2336, 0.25, 0.5034], ["Ga", "4c", 0.4115, 0.25, 0.9247], ["S", "4c", 0.0706, 0.25, 0.7434], ["S", "4c", 0.4098, 0.25, 0.2905], ["S", "8d", 0.1687, 0.5113, 0.2519]], "relaxed_in": "r²SCAN", "starting_structure": "a calculated one from the Materials Project"}, "values": {"conductivity_W_per_m_K": 3.1, "conductivity_by_axis_W_per_m_K": {"a": 2.3, "b": 3.4, "c": 3.6}, "isotopically_pure_conductivity_W_per_m_K": 3.1, "conductivity_in_100_nm_grains_W_per_m_K": 2.0, "conductivity_by_axis_within_one_100_nm_grain_W_per_m_K": {"a": 1.6, "b": 2.1, "c": 2.3}, "frequency_below_which_heat_is_carried_in_100_nm_grains_cm-1": {"50%": 55, "90%": 166}, "percent_of_heat_by_the_lowest_three_branches_in_100_nm_grains": 61, "lattice_thermal_diffusivity_mm2_per_s": 1.7, "isochoric_heat_capacity_MJ_per_m3_K": 1.82, "heat_carriers": {"median_free_path_nm": 49, "median_speed_km_per_s": 2.8, "median_lifetime_ps": 17, "percent_of_heat_capacity_that_carries_half_the_heat": 0.46}, "frequency_below_which_heat_is_carried_cm-1": {"50%": 43, "90%": 123}, "percent_of_heat_by_frequency_cm-1": {"0 to 20": 6, "20 to 40": 42, "40 to 60": 25, "60 to 80": 11, "80 to 100": 3, "100 to 120": 2, "120 to 140": 2, "140 to 160": 2, "160 to 180": 1, "180 to 200": 1, "over 200": 4}, "percent_of_heat_by_branch": {"1": 24, "2": 29, "3": 21, "4": 3, "5": 6, "6": 0, "7 to 84": 17}, "modes_that_carry_the_most_heat": [{"branch": 2, "at": "q = (0, 1/7, 1/9)", "equivalent_wavevectors": 4, "frequency_cm-1": 29, "speed_km_per_s": 3.1, "lifetime_ps": 81, "percent_of_heat": 6.4}, {"branch": 3, "at": "q = (0, 0, 1/9)", "equivalent_wavevectors": 2, "frequency_cm-1": 39, "speed_km_per_s": 6.4, "lifetime_ps": 38, "percent_of_heat": 6.3}, {"branch": 3, "at": "q = (0, 1/7, 0)", "equivalent_wavevectors": 2, "frequency_cm-1": 36, "speed_km_per_s": 5.4, "lifetime_ps": 48, "percent_of_heat": 6.2}, {"branch": 2, "at": "q = (1/3, 1/7, 1/9)", "equivalent_wavevectors": 8, "frequency_cm-1": 39, "speed_km_per_s": 2.9, "lifetime_ps": 25, "percent_of_heat": 3.4}, {"branch": 2, "at": "q = (1/3, 0, 1/9)", "equivalent_wavevectors": 4, "frequency_cm-1": 34, "speed_km_per_s": 3.0, "lifetime_ps": 38, "percent_of_heat": 3.4}, {"branch": 3, "at": "q = (0, 1/7, 1/9)", "equivalent_wavevectors": 4, "frequency_cm-1": 51, "speed_km_per_s": 5.5, "lifetime_ps": 14, "percent_of_heat": 3.3}, {"branch": 1, "at": "q = (0, 1/7, 0)", "equivalent_wavevectors": 2, "frequency_cm-1": 19, "speed_km_per_s": 2.9, "lifetime_ps": 74, "percent_of_heat": 2.9}, {"branch": 1, "at": "q = (1/3, 0, 0)", "equivalent_wavevectors": 2, "frequency_cm-1": 26, "speed_km_per_s": 2.8, "lifetime_ps": 52, "percent_of_heat": 2.8}], "heat_capacity_weighted_anharmonic_linewidth_percent_of_frequency": 2.6, "cubic_forces_at_classical_thermal_displacements_percent_of_harmonic": 19, "four_phonon_percent_of_heat_carrying_phonons_scattering": 9, "tunnelling_percent_of_conductivity": 12}, "ground_state": {"method": "r²SCAN", "program": "dft", "energy_above_hull_meV_per_atom": 21, "magnetic_order": "antiferromagnetic"}, "notes_on_the_results": {"notes": ["The conductivity would be 9% higher without four-phonon scattering, and unchanged in the relaxation-time approximation.", "Our own correction for the longest sound waves, which phono3py's mesh samples poorly, gives 17% of the conductivity.", "The grains' walls are taken to scatter every phonon. The conductivity in grains includes 0.36 W/(m K) of tunnelling, which was calculated again with the walls' scattering added to the modes' widths. The values by axis within one grain include tunnelling.", "Tunnelling isn't calculated again for the mean values without four-phonon scattering and with one isotope of each element, but is held at 0.36 W/(m K).", "By the fitted force constants, the lowest optical mode at Γ is 60 cm⁻¹, moving the atoms mostly along b, with 52% of its kinetic energy on Mn, 31% on S (17% on S1) and 14% on Ga; and the lowest mode of the waves that double the cell, at q = (1/2, 0, 0), is 37 cm⁻¹, moving the atoms mostly along b, with 41% of its kinetic energy on S (20% on S3 and 11% on S1), 24% on Ga, 21% on Mn and 15% on Sc. Under 40 cm⁻¹ the fit can be off by tens of cm⁻¹, and can hide a weak instability. A mode can be low because its atoms are heavy, so these shares needn't show which atom is held most loosely.", "A separate calculation of its harmonic spectrum, by frozen waves, found no imaginary mode at its own wavevectors.", "The remaining notes are on the crystal's structure and ground state.", "Without a U, the gap in r²SCAN of a compound with moments on an open d shell can be several times too narrow."]}, "run_times": {"this_property": ["Drawing of randomly displaced supercells: 2 s on 4 vCPUs (AMD EPYC).", "r²SCAN single point, 54 runs (spin-polarised): from 32 s (112 atoms, 3 k-points) to 2.9 min (140 atoms, 8 k-points) on 16 vCPUs (AMD EPYC), summing to 56 min.", "PBEsol+U single point (28 atoms, 18 k-points, spin-polarised): 28 s on 4 vCPUs (AMD EPYC).", "PBEsol+U single point (28 atoms, 90 k-points, spin-polarised): 34 s on 16 vCPUs (AMD EPYC).", "PBEsol+U relaxation (28 atoms, 18 k-points, spin-polarised, 5 steps): 13 s on 16 vCPUs (AMD EPYC).", "PBEsol+U single point with band energies, 2 runs (28 atoms, 90 k-points, spin-polarised): 27 s (bands at 5 k-points) and 61 s (bands at 71 k-points) on 16 vCPUs (AMD EPYC).", "PBEsol+U DFPT permittivity and Born charges with their ground state (28 atoms, 48 k-points, further k-points of its own for the field's response, spin-polarised): 3.5 min on 16 vCPUs (AMD EPYC).", "phono3py and FourPhonon, phonon Boltzmann transport with three-phonon scattering and randomly sampled four-phonon processes, after a fit of force constants to given forces (28 atoms, 189 three-phonon q-points): 5.6 min on 16 vCPUs (AMD EPYC).", "Together these used 18 vCPU-hours."]}}